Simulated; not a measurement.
{"formula": "Ba(OH)Br", "space_group": "Pnma", "property": "lattice thermal conductivity", "of": {"temperature_K": 600}, "method": {"name": "the phonons' Boltzmann equation with three-phonon, four-phonon and isotope scattering, and wave-like tunnelling between branches, on forces from r²SCAN", "program": "The DFT code, phono3py 4.13 and FourPhonon 1.3, with our own scripts for the force constants", "known_error": "In our tests near 300 K, some in PBEsol, crystals that were too anharmonic for this method or had imaginary modes came out at 0.3 to 4 times the measured value."}, "notes": ["The crystal is taken as perfectly ordered, and any mixing of its elements on one kind of site, as in a solid solution, would usually lower the conductivity, and greatly if their masses differ widely.", "Wavevectors q are in the reciprocal axes of the conventional cell.", "The remaining notes are on the crystal's structure and ground state.", "The gap in r²SCAN is typically 20 to 30% too narrow, by our tests."], "caution": "Some of these results are doubtful; see the notes after them.", "structure": {"cell": {"a": 7.606, "b": 4.391, "c": 10.523}, "sites": [["Ba", "4c", 0.1966, 0.25, 0.0919], ["O", "4c", 0.3612, 0.25, 0.4624], ["H", "4c", 0.2645, 0.25, 0.4032], ["Br", "4c", 0.4654, 0.25, 0.8227]], "relaxed_in": "r²SCAN", "starting_structure": "a calculated one from the Materials Project"}, "values": {"conductivity_W_per_m_K": null}, "ground_state": {"method": "r²SCAN", "program": "dft", "energy_above_hull_meV_per_atom": 0, "magnetic_order": "none"}, "notes_on_the_results": {"notes": ["The conductivity isn't settled, since in displacements as large as thermal motion's at 600 K the cubic forces are 31.9% of the harmonic ones, and we trust force constants of the lattice at rest only up to 30%. The fitted force constants give no imaginary phonon.", "Its phonons' widths are on average 70.8% of their frequencies, counting none as over 100%, where we trust this perturbation theory only up to 8%. Without four-phonon scattering, whose calculated rates are unsure once they are so high, the mean width would be 12.3%. The solution itself came to 0.32 W/(m K), as a mean over directions. That and the figures below may be far off, and count as no values. In our tests, crystals that were too anharmonic mostly came out at 0.4 to 0.9 times their measured conductivities, but CuI at 4 times. The force constants were fitted to the forces in 86 randomly displaced supercells, with Born charges found by perturbation theory with r²SCAN.", "By direction, the solution came to 0.43 W/(m K) along a, 0.21 along b and 0.31 along c.", "The heat capacity is 1.68 MJ/(m³ K). In displacements as large as classical thermal motion's, the cubic forces are 32% of the harmonic ones. The strongest bonds set that figure, which says little of a loosely held atom. Over all the modes, most of which carry little heat, the phonons' widths are on average 70.8% of their frequencies, and would be 12.3% without four-phonon scattering. Four-phonon collisions make 79% of the scattering of those that carry the heat.", "Half of the heat is carried by phonons below 98 cm⁻¹, and nine tenths below 292, in a spectrum that reaches 3787 and whose widest gap runs from 563 to 3785. Half is carried by free paths of over 0.15 nm, in modes that hold 4.2% of the heat capacity. Half is carried by phonons that are faster than 1.2 km/s, and half by those that live longer than 0.13 ps. These medians follow whichever modes still carry the heat, so more scattering can raise them. Those figures are of the mean over directions. In the worst one, half of the heat is carried by modes that hold 3.9% of the heat capacity, and the carriers' velocities have a median component that way of 1.1 km/s, and their lifetimes a median of 0.12 ps. In the best, those are 0.86%, 0.92 km/s and 0.17 ps.", "By frequency, in steps of 50 cm⁻¹ from zero, the shares of the heat are 26, 25, 11, 0, 7, 24 and 6%. By branch, counted from the lowest at each wavevector, the first 6 carry 3, 14, 5, 1, 4 and 2%, and the other 42 together 71%.", "These are the 8 modes with the largest shares of the heat on this mesh of 455 wavevectors, each with its number of equivalent wavevectors, its frequency, speed and lifetime, and their joint share: branch 2 at q = (0, 0, 1/5), ×2, 10 cm⁻¹, 1.6 km/s, 4.6 ps, 5.6%; branch 3 at q = (0, 1/13, 0), ×2, 21 cm⁻¹, 3.5 km/s, 0.30 ps, 1.6%; branch 2 at q = (1/7, 0, 0), ×2, 10 cm⁻¹, 1.6 km/s, 1.3 ps, 1.5%; branch 2 at q = (1/7, 1/13, 1/5), ×8, 20 cm⁻¹, 1.9 km/s, 0.28 ps, 1.4%; branch 2 at q = (1/7, 0, 1/5), ×4, 14 cm⁻¹, 1.5 km/s, 0.71 ps, 1.3%; branch 3 at q = (1/7, 0, 0), ×2, 21 cm⁻¹, 3.2 km/s, 0.22 ps, 1.1%; branch 3 at q = (0, 0, 1/5), ×2, 16 cm⁻¹, 2.5 km/s, 0.34 ps, 1.0%; branch 2 at q = (0, 0, 2/5), ×2, 20 cm⁻¹, 1.5 km/s, 1.3 ps, 0.9%. The modes nearest Γ also stand for the longer waves that the mesh misses, so their shares, and those of the lowest frequencies, depend on the mesh. The four-phonon rates are sampled at random, so the lifetime and share of a mode that is scattered mostly that way can be far off.", "It would be 103% higher without four-phonon scattering, the same with one isotope of each element, and the same by relaxation times. Tunnelling between modes gives 94% of it, or 0.30 W/(m K), which is left out of the shares of the heat above. In grains of 100 nm, whose walls scatter every phonon, it is 0.32 W/(m K), or 100% as much. That includes 0.30 W/(m K) of tunnelling, which was calculated again with the walls' scattering added to the modes' widths. Of the heat in those grains, tunnelling aside, half is carried below 98 cm⁻¹ and nine tenths below 292, and the lowest three branches carry 22%. With tunnelling, the conductivity within such a grain is 0.43 W/(m K) along a, 0.21 along b and 0.31 along c. Tunnelling isn't calculated again for the mean values without four-phonon scattering and with one isotope of each element, but is held at 0.30 W/(m K).", "By the fitted force constants, the lowest optical mode at Γ is 35 cm⁻¹, moving the atoms mostly along b, with 90% of its kinetic energy on Ba; and the lowest mode of the waves that double the cell, at q = (0, 0, 1/2), is 22 cm⁻¹, moving the atoms mostly along b, with 66% of its kinetic energy on Ba and 26% on Br. Under 40 cm⁻¹ the fit can be off by tens of cm⁻¹, and can hide a weak instability. A mode can be low because its atoms are heavy, so these shares needn't show which atom is held most loosely.", "At 600 K its phonons are strongly damped. Heat then also shifts their frequencies, which is left out, and can change the value by a third or more. The widths and the four-phonon share may be too high, and the conductivity too low, since the crystal has stiff bonds, with phonons up to 3787 cm⁻¹, and where such bonds swing, as in a molecular ion, this method can overstate four-phonon scattering. Hydrogen's zero-point motion is large, and its effect on the force constants is left out. In our test, r²SCAN gave LiH 1.5 times its measured conductivity, and NaH 3 times a pressed pellet's.", "A separate calculation of its harmonic spectrum, by frozen waves, found no imaginary mode at its own wavevectors."]}, "run_times": {"this_property": ["Drawing of randomly displaced supercells: 2 s on 4 vCPUs (AMD EPYC).", "r²SCAN single point, 86 runs: from 7 s (80 atoms, 2 k-points) to 18 s (80 atoms, 6 k-points) on 16 vCPUs (AMD EPYC), summing to 15 min.", "r²SCAN single point, 4 runs (48 atoms, 3 k-points): 12 to 16 s each on 4 vCPUs (AMD EPYC), summing to 57 s.", "r²SCAN DFPT permittivity and Born charges with their ground state (16 atoms, 36 k-points, further k-points of its own for the field's response): 15 s on 16 vCPUs (AMD EPYC).", "phono3py and FourPhonon, phonon Boltzmann transport with three-phonon scattering and randomly sampled four-phonon processes, after a fit of force constants to given forces (16 atoms, 455 three-phonon q-points): 2.5 min on 16 vCPUs (Intel Xeon).", "Together these used 4.9 vCPU-hours."]}}